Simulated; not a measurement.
{"series": "Competing phases: rutile TiO₂ with 1 Mg for Ti in 8 formula units, made neutral, in the lowest arrangement found, stress-free", "what_changes": "what makes it neutral", "about": "These values are gathered from the members' own records, and the series may have further members that aren't given here. A pair of members is compared in the methods that have both. The methods disagree on it if two put it in opposite orders, each by more than any stated margin, and it's otherwise too close to tell if one is within that margin. Signs are counted likewise. A percentage is null where the mean size is within the margin. Agreement between methods doesn't show that they're right.", "quantities": [{"quantity": "the anatase phase's energy over the rutile one's, in meV per formula unit", "methods_and_checks": ["DFT in VASP at 0 K, in small ordered cells, from structures that the learned potential PET-MAD proposed. Each functional has its own relaxations, but for HSE06, which is on the r²SCAN+rVV10 structures. Of the checks against measurements that bear on such cells, r²SCAN+rVV10 passed none and missed 1, as the members' records say. A doped cell is one arrangement in one shape of cell, either of which can decide the sign of a change. Every method here puts undoped anatase, brookite and α-PbO₂-type TiO₂ below rutile, though all three are measured to lie above it."], "members": [{"member": "1 O vacancy", "note": "From some starts the learned potential relaxed the anatase cell into another structure, which it put about 33 meV per formula unit lower, so that cell is probably only metastable.", "r²SCAN+rVV10": 5.4, "PBEsol": -51.6, "LDA": -10.4, "HSE06": -92.2}, {"member": "1 W for Ti", "r²SCAN+rVV10": -16.8, "PBEsol": -67.8, "LDA": -41.4, "HSE06": -104.1}, {"member": "1 interstitial Mg", "note": "The rutile cell ends in another form in PBEsol than in r²SCAN+rVV10 and the LDA, so their values are for different structures, in which some distances differ by about 1.0 Å or more, even at one volume. The functionals end in different forms of the rutile cell, whose framework's bonds number 48 in r²SCAN+rVV10, 44 in PBEsol and 48 in the LDA. HSE06's energy for the rutile cell isn't for the form that r²SCAN+rVV10 kept, but for another of that functional's relaxed forms, which HSE06 puts 40 meV per formula unit lower.", "r²SCAN+rVV10": -19.2, "PBEsol": -42.1, "LDA": -46.3, "HSE06": -44.9}, {"member": "2 F for O", "r²SCAN+rVV10": 55.8, "PBEsol": -2.7, "LDA": 26.5, "HSE06": -20.7}, {"member": "2 Sb for Ti", "note": "As the cell repeats, its added Sb and Mg atoms form an endless network of sites under 4.7 Å apart.", "r²SCAN+rVV10": 106.5, "PBEsol": 40.0, "LDA": 75.5, "HSE06": 21.0}, {"member": "2 Ta for Ti", "note": "As the cell repeats, its added Ta and Mg atoms form an endless network of sites under 4.7 Å apart.", "r²SCAN+rVV10": 17.4, "PBEsol": -42.0, "LDA": -12.4, "HSE06": -70.8}, {"member": "2 interstitial H", "r²SCAN+rVV10": 30.2, "PBEsol": -21.3, "LDA": -4.4, "HSE06": -37.7}], "agreement": {"margin": 1.5, "all methods": {"on_each_member's_sign": {"agree": 3, "disagree": 4}, "on_each_pair's_order": {"agree": 17, "disagree": 4}}, "PBEsol against r²SCAN+rVV10": {"on_each_member's_sign": {"agree": 3, "disagree": 4}, "on_each_pair's_order": {"agree": 18, "disagree": 2, "too_close_to_tell": 1}, "mean_difference": -52.4, "mean_absolute_difference_as_percent_of_the_mean_size": 146.0, "mean_absolute_difference_in_changes_between_members_as_percent_of_their_mean_size": 28.3}, "LDA against r²SCAN+rVV10": {"on_each_member's_sign": {"agree": 4, "disagree": 3}, "on_each_pair's_order": {"agree": 20, "disagree": 1}, "mean_difference": -27.5, "mean_absolute_difference_as_percent_of_the_mean_size": 76.5, "mean_absolute_difference_in_changes_between_members_as_percent_of_their_mean_size": 13.1}, "HSE06 against r²SCAN+rVV10": {"on_each_member's_sign": {"agree": 3, "disagree": 4}, "on_each_pair's_order": {"agree": 18, "disagree": 3}, "mean_difference": -75.5, "mean_absolute_difference_as_percent_of_the_mean_size": 210.4, "mean_absolute_difference_in_changes_between_members_as_percent_of_their_mean_size": 48.8}}}, {"quantity": "the α-PbO₂-type phase's energy over the rutile one's, in meV per formula unit", "methods_and_checks": ["DFT in VASP at 0 K, in small ordered cells, from structures that the learned potential PET-MAD proposed. Each functional has its own relaxations, but for HSE06, which is on the r²SCAN+rVV10 structures. Of the checks against measurements that bear on such cells, r²SCAN+rVV10 passed none and missed 1, as the members' records say. A doped cell is one arrangement in one shape of cell, either of which can decide the sign of a change. Every method here puts undoped anatase, brookite and α-PbO₂-type TiO₂ below rutile, though all three are measured to lie above it."], "members": [{"member": "1 O vacancy", "r²SCAN+rVV10": 5.6, "PBEsol": 7.4, "LDA": 3.3, "HSE06": 20.7}, {"member": "1 W for Ti", "r²SCAN+rVV10": -28.0, "PBEsol": -21.4, "LDA": -29.5, "HSE06": -10.5}, {"member": "2 F for O", "r²SCAN+rVV10": -3.9, "PBEsol": 2.5, "LDA": -7.6, "HSE06": 20.4}, {"member": "2 Sb for Ti", "note": "As the cell repeats, its added Sb and Mg atoms form an endless network of sites under 4.7 Å apart.", "r²SCAN+rVV10": -6.5, "PBEsol": -7.4, "LDA": -15.0, "HSE06": 12.1}, {"member": "2 Ta for Ti", "note": "As the cell repeats, its added Ta and Mg atoms form an endless network of sites under 4.7 Å apart.", "r²SCAN+rVV10": -22.0, "PBEsol": -18.2, "LDA": -25.5, "HSE06": -5.1}], "agreement": {"margin": 1.5, "all methods": {"on_each_member's_sign": {"agree": 3, "disagree": 2}, "on_each_pair's_order": {"agree": 9, "disagree": 0, "too_close_to_tell": 1}}, "PBEsol against r²SCAN+rVV10": {"on_each_member's_sign": {"agree": 4, "disagree": 1}, "on_each_pair's_order": {"agree": 10, "disagree": 0}, "mean_difference": 3.54, "mean_absolute_difference_as_percent_of_the_mean_size": 29.5, "mean_absolute_difference_in_changes_between_members_as_percent_of_their_mean_size": 23.0}, "LDA against r²SCAN+rVV10": {"on_each_member's_sign": {"agree": 5, "disagree": 0}, "on_each_pair's_order": {"agree": 10, "disagree": 0}, "mean_difference": -3.9, "mean_absolute_difference_as_percent_of_the_mean_size": 29.5, "mean_absolute_difference_in_changes_between_members_as_percent_of_their_mean_size": 18.1}, "HSE06 against r²SCAN+rVV10": {"on_each_member's_sign": {"agree": 3, "disagree": 2}, "on_each_pair's_order": {"agree": 9, "disagree": 0, "too_close_to_tell": 1}, "mean_difference": 18.5, "mean_absolute_difference_as_percent_of_the_mean_size": 140.0, "mean_absolute_difference_in_changes_between_members_as_percent_of_their_mean_size": 23.6}}}]}